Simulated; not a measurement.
{"formula": "Li3MnRuO6", "space_group": "C2", "property": "magnetocrystalline anisotropy and orbital moments", "method": {"name": "r²SCAN with spin–orbit coupling, in the projected form, by second variation, without the spins' canting", "program": "dft", "known_error": "On insulators with first-row d³ or high-spin d⁵ ions in our tests, it missed the measured anisotropy by up to 0.35 meV per magnetic atom. On eight of those in the DFT code, second variation missed by up to 0.13 meV, which was half of that crystal's measured value, and gave the wrong sign for one with a tiny anisotropy. r²SCAN has no unique form for spins that can tilt. On 60 random magnets with small cells, in the DFT code but with older PAW data and coarser k-meshes, the spin–orbit part in its multicollinear form, which we trust less, differed from the projected form's by a median of 21%, and had the other sign for 6."}, "notes": ["These values belong to the calculated collinear order, which may well not be the real one, and another order would have others.", "With 4d and 5d ions we have set three insulators against measurements, whose sizes are uncertain by a factor of two or three. For SrRu₂O₆ and NaOsO₃ r²SCAN gave the measured easy axis, but a smaller size, by up to about five times, or fifteen with canting left out. For (NH₄)₂ReF₆, with rubidium standing in for its ammonium, it gave about twice the size that a powder's susceptibility suggests, and the other sign.", "The anisotropy is for 0 K, and includes the dipolar energy. We haven't tested the orbital moments against measurements.", "An element's sites are numbered as they come in the structure.", "The remaining notes are on the crystal's structure and ground state.", "r²SCAN+U can choose the wrong magnetic order, or give one to a crystal that really has none."], "caution": "The crystal's structure or ground state is in some doubt; see the notes after the results.", "structure": {"cell": {"a": 4.948, "b": 8.813, "c": 5.028, "beta": 107.29}, "sites": [["Li", "2a", 0, 0, 0], ["Li", "2a", 0, 0.3191, 0], ["Li", "2b", 0, 0.1532, 0.5], ["Mn", "2b", 0, 0.4895, 0.5], ["Ru", "2b", 0, 0.8162, 0.5], ["O", "4c", 0.2227, 0.6499, 0.7147], ["O", "4c", 0.2376, 0.3402, 0.7218], ["O", "4c", 0.2519, 0.4707, 0.279]], "relaxed_in": "r²SCAN+U (U = 1.7 eV on Mn)", "starting_structure": "a calculated one from the Open Quantum Materials Database"}, "values": {"anisotropy_constant_MJ_per_m3": 1.71, "anisotropy_energy_meV_per_magnetic_atom": 0.56, "easy_axis": "[104]", "hard_axis": "[1 0 0.06]", "direction_is_clear_of_the_known_error": true, "orbital_moments_μB": {"spins along [104]": {"Mn": -0.013, "Ru": -0.015, "O1": 0.003, "O2": 0.003, "O3": 0.004}, "spins along b": {"Mn": -0.013, "Ru": -0.011, "O1": 0.002, "O2": 0.006, "O3": 0.0}}}, "ground_state": {"method": "r²SCAN+U", "program": "dft", "energy_above_hull_meV_per_atom": 35, "magnetic_order": "ferrimagnetic", "kind_of_order_is_decided_in_this_method": false}, "notes_on_the_results": {"notes": ["In the calculated order, spins are opposed in all of the Mn–Ru pairs at 2.88 Å and in all at 2.91 Å. The real crystal's pattern can be another.", "Spin–orbit coupling is added to the collinear state by second variation. In r²SCAN the spin moments within atomic spheres are Mn 2.48, Ru −1.56, O1 −0.12, O2 −0.11, O3 −0.10 μB. This calculation leaves out the U, so its moments and gap differ from the ground state's. The magnetic atoms are taken to be those of Mn and Ru. Without spin–orbit coupling, and on a rough k-mesh, the gap is about 1.4 eV.", "The easiest direction is [104]. Spins along b cost 0.56 meV per magnetic atom more, and along [1 0 0.06], the hardest, 0.61. The barrier between the first two is K = 1.71 MJ/m³, to within about 0.01 from the k-points and their smearing.", "In meV per magnetic atom, the energy along b less that along [104] is made of +0.54 from spin–orbit coupling in second variation and +0.02 from the dipolar fields between the atoms (without a sample's shape). Half the change in each element's spin–orbit energy is Li +0.00, Mn +0.02, Ru +0.50, O +0.02. That splits what two elements cause together equally between them, and would add up to the first part if second order were exact.", "Orbital moments are means over a site's atoms, projected on orthogonalised (Löwdin) atomic orbitals, in second variation, and positive where parallel to the atom's spin.", "The dipolar part is summed over the spin density of the run without spin–orbit coupling. It leaves out each atom's field on itself, taking an atom to be all the points that lie nearest to it. With touching spheres as the atoms, it would be +0.03 meV per magnetic atom, in place of +0.02.", "In its projected form, r²SCAN sees the spin density only along the direction that is being tested, so a tilt of the spins away from that direction has no exchange field. Symmetry lets the spins cant when they lie along some of these directions. The projected form leaves out the energy of that canting, which can exceed the whole anisotropy, and reverse its sign. Second variation in the multicollinear form, which includes canting but can also give an ion a false anisotropy, above all one of spin ½, would make the whole energy along b less that along [104] +0.58 meV per magnetic atom, in place of +0.56.", "The finest k-mesh has 800 points, with a smearing of 0.05 eV. The directions are compared by their free energies at that smearing. The PAW data and the cutoff, of 594 eV, are the defaults of the DFT code.", "The remaining notes are on the crystal's structure and ground state.", "The crystal has moments on Ru, which has no U, and in our tests on such compounds the gap in r²SCAN+U was typically a third of HSE06's.", "The ground state leaves out spin–orbit coupling, which is strong on Ru, and can change or remove the moments, and with them the order and any gap."]}, "run_times": {"this_property": ["r²SCAN single point (11 atoms, 100 k-points, spin-polarised): 18 s on 4 vCPUs (Intel Xeon).", "NumPy and SciPy, dipolar sum over the spin density: 6 s on 4 vCPUs (Intel Xeon).", "r²SCAN single point with force-theorem magnetic anisotropy, continued from the converged state, 2 runs (11 atoms, 100 k-points, 800-point k-mesh for the non-self-consistent bands, spin-polarised): 1.7 to 2.2 min each on 4 vCPUs (Intel Xeon).", "Together these used 17 vCPU-minutes."]}}